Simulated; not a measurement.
{"formula": "Zr3MnB7", "space_group": "Cmcm", "property": "relaxed structure and formation energy", "method": {"name": "r²SCAN", "program": "dft", "known_error": "On magnetic metals in our tests, it missed measured formation enthalpies by 0.08 eV per atom and volumes by 2% on average. Its competing phases and elements may have used any of our builds. Put on one zero, their energies agreed within 0.13 meV per atom in nine of ten, but about one magnetic run in fifty ended in another state."}, "notes": ["A learned potential took the relaxation's first steps, and DFT finished it. No distortion of lower symmetry was looked for, except any that an order of spins or orbitals brings, so the crystal may be unstable against one.", "The hull is built from a list of measured and predicted phases of these elements, in the same method. Most of those were relaxed by a learned potential and then loosely by DFT, which in a few left the potential's cell as it was.", "In our tests the cohesive energies of 22 transition metals missed by 0.4 eV per atom on average, and a compound carries its elements' errors in proportion.", "The states at the Fermi level are averaged over about 0.1 eV.", "A label such as Zr1 counts that element's sites, in the structure's order.", "Our list of phases has no other structure of this formula, so none was compared.", "r²SCAN can give a metal moments that are too large, or that the real one lacks, and can choose the wrong order."], "caution": "Some of these results are doubtful; see the notes after them.", "values": {"formation_energy_eV_per_atom": -0.882, "energy_above_hull_meV_per_atom": 73, "cohesive_energy_eV_per_atom": 6.67, "band_gap_eV": 0.0, "states_at_fermi_level_per_eV_per_atom": 0.21, "unenhanced_sommerfeld_coefficient_mJ_per_K2_per_mol_of_atoms": 0.5, "density_g_per_cm3": 6.07, "volume_Å3_per_atom": 10.06, "magnetic_order": "ferromagnetic", "kind_of_order_is_decided_in_this_method": false, "net_moment_μB_per_formula_unit": 1.74, "dimensions_of_bonding": 3, "is_polar": false, "nearest_neighbours_Å": {"B–B": 1.76, "Mn–B": 2.22, "Zr–B": 2.49}, "neighbours": {"Zr1": "11 B (4 at 2.53, 6 at 2.58 and 1 at 2.98 Å), 1 Mn at 2.94 Å and 8 Zr (4 at 3.26, 2 at 3.27 and 2 at 3.46 Å)", "Zr2": "11 B at 2.49 to 2.56 Å, 2 Mn at 2.89 and 2.92 Å and 7 Zr at 3.26 to 3.52 Å", "Mn": "10 B (4 at 2.22, 4 at 2.24 and 2 at 2.26 Å) and 5 Zr (2 at 2.89, 2 at 2.92 and 1 at 2.94 Å)", "B1": "2 B at 1.78 Å (106° apart), 2 Mn at 2.26 Å and 5 Zr (4 at 2.53 and 1 at 2.98 Å)", "B2": "3 B (1 at 1.78 and 2 at 1.87 Å) and 6 Zr (1 at 2.50, 2 at 2.56 and 3 at 2.58 Å)", "B3 and B4": "3 B at 1.76 to 1.80 Å, 2 Mn at 2.22 to 2.24 Å and 4 Zr at 2.49 to 2.53 Å"}, "shortest_distances_of_other_pairs_Å": {"Mn–Mn": 3.27}, "lowest_mixture_of_other_formulas": [{"formula": "ZrB2", "space_group": "P6/mmm", "share_of_atoms": 0.818, "formation_energy_eV_per_atom": -1.063, "structure_is_from": "the Materials Project"}, {"formula": "MnB", "space_group": "Pnma", "share_of_atoms": 0.182, "formation_energy_eV_per_atom": -0.468, "structure_is_from": "the Materials Project"}], "energy_above_that_mixture_meV_per_atom": 73}, "structure": {"cell": {"a": 3.272, "b": 14.951, "c": 9.043}, "sites": [["Zr", "4c", 0, 0.2464, 0.25], ["Zr", "8f", 0, 0.1065, 0.5554], ["Mn", "4c", 0, 0.0495, 0.25], ["B", "4c", 0, 0.4454, 0.25], ["B", "8f", 0, 0.2734, 0.5323], ["B", "8f", 0, 0.3678, 0.6515], ["B", "8f", 0, 0.4828, 0.5932]], "relaxed_in": "r²SCAN", "before_relaxation": {"source": "a calculated one from the Alexandria database", "space_group": "Cmcm", "cell": {"a": 3.298, "b": 14.932, "c": 9.007}, "sites": [["Zr", "4c", 0, 0.2454, 0.25], ["Zr", "8f", 0, 0.1064, 0.5548], ["Mn", "4c", 0, 0.0482, 0.25], ["B", "4c", 0, 0.4464, 0.25], ["B", "8f", 0, 0.2732, 0.5327], ["B", "8f", 0, 0.3685, 0.6527], ["B", "8f", 0, 0.4825, 0.5953]]}}, "notes_on_the_results": {"notes": ["The formation energy is relative to ω-Zr (lower in r²SCAN than its usual form), antiferromagnetic δ-Mn (lower in r²SCAN than its usual form) and α-rhombohedral B.", "The magnetic order is undecided, since the lowest states are too close to rank with confidence."]}, "run_times": {"relaxation_and_ground_state": ["The learned potential PET-OMat, first guess at the structure, which DFT may not use (22 atoms): 11 s on 4 vCPUs (AMD EPYC).", "r²SCAN single point (22 atoms, 40 k-points, spin-polarised): 24 s on 4 vCPUs (AMD EPYC).", "r²SCAN single point, 27 runs: from 8 s (22 atoms, 240 k-points, light settings) to 3.0 min (88 atoms, 96 k-points, spin-polarised, light settings) on 16 vCPUs (AMD EPYC), summing to 23 min.", "r²SCAN relaxation, 8 runs: from 15 s (22 atoms, 180 k-points, 6 steps) to 2.6 min (44 atoms, 108 k-points, spin-polarised, 7 steps) on 16 vCPUs (AMD EPYC), summing to 8.7 min.", "r²SCAN single point with band energies (22 atoms, 450 k-points, bands at 208 k-points, spin-polarised): 44 s on 16 vCPUs (AMD EPYC).", "Together these used 8.7 vCPU-hours."]}}